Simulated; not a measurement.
{"formula": "TlSbO4", "space_group": "Cmmm", "property": "orbital make-up of the electronic states", "method": {"name": "r²SCAN, with Löwdin's projections of the states", "program": "our DFT code", "known_error": "In our tests on 61 crystals, our DFT code and VASP agreed within 0.05 eV on a centre and 1 point on a share nine times in ten, but another choice of orbitals often changes a share by 10 to 60% of itself, and typically moves a centre by 0.1 eV, or by 0.3 for an early metal's d and 0.7 for a metal's p."}, "notes": ["Our DFT code projects the states on free atoms' orbitals, made orthogonal by Löwdin's method, and our own script averages over energy, so counts and shares are approximate.", "A shell's centre is the mean energy of the middle 80% of its filled states, over all its element's atoms, and its marks are the means around their 10% and 90% points. Its count includes its share of the bonds, so a formally empty shell has one too.", "What a shell has below the lowest energy that is counted, as in the 2s bands of N, O and F, is left out, so its count can be short.", "Energies are from the valence-band top, and states are counted down to −12 eV, or −17 for Tl 6s and Sb 5s. A shell may have gaps between its marks, so its centre is a mean and needn't be a level. Weight in a distant band can pull a mark far out, and the centre too.", "The shares of the highest filled and the lowest empty state are means over any states that are degenerate with them. Those within 0.3 eV can differ, since a flatter band nearby can outweigh that state.", "The rest of the states lies in shells that aren't named, such as most elements' outer s, or in no orbital, as between the atoms.", "These states are calculated without spin–orbit coupling, which would split Sb 5p and Tl 6p."], "caution": "Some of these results are doubtful; see the notes after them.", "structure": {"cell": {"a": 6.839, "b": 7.208, "c": 3.216}, "sites": [["Tl", "2a", 0, 0, 0], ["Sb", "2c", 0.5, 0, 0.5], ["O", "4h", 0.2149, 0, 0.5], ["O", "4i", 0, 0.3244, 0]], "relaxed_in": "r²SCAN", "starting_structure": "a calculated one from the Open Quantum Materials Database"}, "values": {"filled_shells": {"Tl 6s": {"electrons_per_atom": 0.7, "centre_eV": -5.38, "lower_mark_eV": -7.4, "upper_mark_eV": -3.0}, "Tl 6p": {"electrons_per_atom": 0.7, "centre_eV": -3.22, "lower_mark_eV": -6.1, "upper_mark_eV": -1.4}, "Sb 5s": {"electrons_per_atom": 0.7, "centre_eV": -8.06, "lower_mark_eV": -10.1, "upper_mark_eV": -6.0}, "Sb 5p": {"electrons_per_atom": 1.1, "centre_eV": -4.42, "lower_mark_eV": -6.5, "upper_mark_eV": -2.7}, "O 2p": {"electrons_per_atom": 5.0, "centre_eV": -2.33, "lower_mark_eV": -6.3, "upper_mark_eV": -0.5}}, "shares_within_0.3_eV_of_the_valence_band_top_percent": {"O 2p": 93, "the rest": 7}, "shares_within_0.3_eV_of_the_conduction_band_bottom_percent": {"Tl 6s": 31, "Sb 5s": 26, "O 2p": 18, "Tl 6p": 1, "the rest": 24}, "shares_of_the_highest_filled_state_percent": {"O 2p": 99, "the rest": 1}, "shares_of_the_lowest_empty_state_percent": {"Tl 6s": 34, "Sb 5s": 28, "O 2p": 12, "the rest": 26}}, "ground_state": {"method": "r²SCAN", "program": "our DFT code", "energy_above_hull_meV_per_atom": 58, "magnetic_order": "none"}, "notes_on_the_results": {"notes": ["At the conduction-band bottom the band is so light that few k-points lie near it, so the shares within 0.3 eV of it may be off by 10 points.", "The remaining notes are on the crystal's structure and ground state.", "The crystal lies 58 meV per atom above another structure of this formula, one built by analogy with a form of TmSbO₄, in space group P2_1/c.", "In r²SCAN, a gap as narrow as this crystal's is often half the real one, or less."]}, "run_times": {"this_property": ["Our DFT code, r²SCAN single point with density of states (6 atoms, 324 k-points, 2,057-point k-mesh for the density of states): 26 s on 4 vCPUs (Intel Xeon)."]}}